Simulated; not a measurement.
{"formula": "Cs2NaTl3Cl6", "space_group": "C2/m", "property": "band gap", "method": {"name": "HSE06, without phonons or spin–orbit coupling, but for the values that name the coupling", "program": "dft", "known_error": "In our tests on ten halides of Tl or Pb, HSE06 without spin–orbit coupling missed the measured gap by 0.3 eV on average, either way."}, "notes": ["HSE06's band edges were sought on its k-mesh, at points where the ground state's bands lie at or near their edges, and where its own levels pointed to a narrower gap. So a place that symmetry doesn't fix is usually taken from those bands, and is only rough.", "The change that spin–orbit coupling makes to the gap is from HSE06 made self-consistent with it.", "In our tests on five halides of Tl or Pb, HSE06's gap with the coupling was 0.4 to 1.0 eV narrower than the measured one.", "Coordinates of k are in the reciprocal axes of the conventional cell."], "structure": {"cell": {"a": 8.044, "b": 13.74, "c": 7.644, "beta": 109.89}, "sites": [["Cs", "4g", 0, 0.3354, 0], ["Na", "2a", 0, 0, 0], ["Tl", "2d", 0, 0.5, 0.5], ["Tl", "4h", 0, 0.1689, 0.5], ["Cl", "4i", 0.2061, 0, 0.7339], ["Cl", "8j", 0.2201, 0.142, 0.2386]], "relaxed_in": "r²SCAN+rVV10", "starting_structure": "a calculated one from the Alexandria database"}, "values": {"band_gap_eV": 4.33, "gap_type": "indirect", "valence_top_at": "near k = (0.59, 0, −0.03)", "conduction_bottom_at": "zone-boundary point k = (0, 0, 0.5)", "least_direct_gap_eV": 4.4, "least_direct_gap_at": "zone-boundary point k = (0, 0, 0.5)", "band_gap_with_spin_orbit_eV": 4.15, "least_direct_gap_with_spin_orbit_eV": 4.22}, "ground_state": {"method": "r²SCAN+rVV10", "program": "dft", "energy_above_hull_meV_per_atom": 58, "band_gap_eV": 3.7, "band_gap_with_spin_orbit_eV": 3.52, "magnetic_order": "none"}, "run_times": {"this_property": ["HSE06 single point with band energies, 2 runs (12 atoms): 17 s (12 k-points, bands at 3 k-points) and 18 s (18 k-points, bands at 7 k-points) on 16 vCPUs (Intel Xeon).", "HSE06+SOC single point with band energies (12 atoms, 12 k-points, bands at 3 k-points): 2.5 min on 16 vCPUs (Intel Xeon).", "Together these used 49 vCPU-minutes."]}}